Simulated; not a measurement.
{"formula": "Ba2MnZn2As2O2", "space_group": "I4/mmm", "property": "surface energy and work function", "of": {"face": "(1 0 1)", "terminations": ["MnO, with As at 0.72 Å beneath it as cut", "As, with Zn at 0.31 Å beneath it as cut"]}, "method": {"name": "r²SCAN on a slab", "program": "dft", "known_error": "In our r²SCAN tests on four faces of Fe and Ni, work functions were 0.25 to 1.0 eV too low, and Fe's mean surface energy matched measurement; other magnets' are untested."}, "notes": ["Those differ slightly, which adds to the error of any difference between the runs, and can by itself fail a check.", "The slab was started in the crystal's magnetic order, and no other was tried at the face.", "The surface stress is rough: in our test on one face of a metal, it went from 0.8 to 1.9 N/m with the mesh and the thickness.", "The moments are sizes, for each element's outermost atoms, however deep those lie. Each is within a sphere whose radius is about 0.4 of its atom's shortest bond, so a change in that bond at the face changes the value by that alone.", "The slab's two sides differ, so its energy and stress are their means, and any pair of numbers is in the order of the terminations.", "The slab is bare and stoichiometric. A learned potential (PET-OMat) chose its cut and starting positions, from which r²SCAN relaxed it, with its middle held. A reconstruction may have been missed, and no other thickness was tried.", "The remaining notes are on the crystal's structure and ground state.", "r²SCAN can give a metal moments that are too large, or that the real one lacks, and can choose the wrong order."], "caution": "The crystal's structure or ground state is in some doubt; see the notes after the results.", "values": {"mean_surface_energy_J_per_m2": 0.8, "work_function_eV": [3.07, 2.65], "mean_tensile_surface_stress_averaged_over_directions_N_per_m": 1.1, "outer_atoms_move_out_from_slab_middle_A": [{"Mn": -0.19, "O": -0.18}, {"As": 0.04}], "moment_within_spheres_of_topmost_atoms_μB": [{"Mn": 4.04}, {"Mn": 3.86}], "their_moment_within_spheres_in_the_crystal_μB": [{"Mn": 3.99}, {"Mn": 3.99}]}, "structure": {"cell": {"a": 4.223, "c": 19.507}, "sites": [["Ba", "4e", 0, 0, 0.4089], ["Mn", "2a", 0, 0, 0], ["Zn", "4d", 0, 0.5, 0.25], ["As", "4e", 0, 0, 0.1751], ["O", "4c", 0, 0.5, 0]], "relaxed_in": "r²SCAN", "starting_structure": "a calculated one from the Materials Project", "slab": {"atoms": 54, "thickness_A": 12.4, "surface_cell": {"a": 4.22, "b": 19.96, "gamma": 90.0}}}, "ground_state": {"method": "r²SCAN", "program": "dft", "energy_above_hull_meV_per_atom": 6, "magnetic_order": "antiferromagnetic", "kind_of_order_is_decided_in_this_method": false}, "notes_on_the_results": {"notes": ["The cut breaks 9.5 Ba–As (3.41 Å), 4.7 Ba–O (2.76 Å), 4.7 Zn–As (2.57 Å), 4.7 Zn–Zn (2.99 Å) and 2.4 Mn–O (2.11 Å) bonds per nm², besides 2.4 Mn–As (3.41 Å) contacts, for the two new faces together.", "Another cut of this face gives 0.8 J/m².", "The remaining notes are on the crystal's structure and ground state.", "The magnetic order is undecided, since the lowest states are too close to rank with confidence."]}, "run_times": {"this_property": ["The learned potential PET-OMat, first guess at the structure, which DFT may not use (18 atoms): 9 s on 4 vCPUs (AMD EPYC).", "The learned potential PET-OMat, screening and relaxations of candidate slabs, 4 runs: from 31 s (at most 96 atoms, 1 face) to 4.6 min (at most 96 atoms, 12 faces) on 16 vCPUs, summing to 7.1 min.", "r²SCAN relaxation in a fixed cell, 4 runs (54 atoms, 18 k-points, spin-polarised, cell with vacuum): from 3.3 min to 7.2 min (both of those: 5 steps) on 16 vCPUs (AMD EPYC), summing to 21 min.", "r²SCAN single point, 7 runs (spin-polarised): from 53 s (18 atoms, 624 k-points) to 6.2 min (54 atoms, 39 k-points, cell with vacuum) on 16 vCPUs (AMD EPYC), summing to 24 min.", "r²SCAN relaxation in a fixed cell (36 atoms, 49 k-points, spin-polarised, cell with vacuum, 5 steps): 11 min on 16 vCPUs (AMD EPYC).", "r²SCAN single point (36 atoms, 100 k-points, spin-polarised, cell with vacuum): 10 min on 16 vCPUs (AMD EPYC).", "Together these used 20 vCPU-hours.", "These runs were for 5 cuts of its faces together."]}}